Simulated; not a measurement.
{"reaction": "[WO(C₆H₄O₂)(OH)₂(H₂O)] + C₆H₆O₂ ⇌ [WO(C₆H₄O₂)(C₆H₅O₂)(OH)] + 2 H₂O", "what": "Exchange of hydroxide, oxide or water for C₆H₆O₂, to give W(VI) with 2 × catecholate, at a net charge of 0", "ligand": {"name": "catecholate", "as_a_neutral_molecule": "C₆H₆O₂", "SMILES_without_its_movable_protons,_and_with_its_donors_numbered": "[O-:1]c1ccccc1[O-:2]"}, "about": "An equilibrium in water at 25 °C and infinite dilution, of the sort that decides what wet etches, cleans and polishes dissolve and keep in solution. A complex here has one central atom, and is given in its lowest form found, with whatever number of bound waters that has. Ions and ligands are crossed to fill series, so many of these species would really precipitate, polymerise or react further, or form too slowly to be seen, and none of that is considered.", "series": ["Exchange of hydroxide, oxide or water for C₆H₆O₂, to give M(VI) with 2 × catecholate, at a net charge of 0", "Exchange of hydroxide, oxide or water for L, with a charge of 0, to give W(VI) with 2 × L, at a net charge of 0", "Exchange of hydroxide, oxide or water for C₆H₆O₂, to give W(VI) with n × catecholate, at a net charge of 0", "Exchange of hydroxide, oxide or water for C₆H₆O₂, to give W(VI) with 2 × catecholate, at a net charge of q"], "method": {"solvent": "There are two models of the water, both inside a continuum. The fuller one gives each solute 12 explicit outer waters, beyond any that are bound to its centre. The other has no outer waters. The continuum has no hydrogen bonds, and hydrates small or highly charged ions too weakly, so without outer waters a reaction that neutralises charge is often too favourable by many powers of ten.", "structures": "The learned potential OrbMol-v2, with a cheap continuum and corrections from DFT, searched the number of bound waters, the donors, the protons' places, the shape and the conformation. The lowest forms were then relaxed in B3LYP-D4 by PySCF, in C-PCM water with SMD's radii, with def2-SVP on H to F, def2-TZVP on heavier atoms (less the main groups' f functions), and diffuse functions on N, chalcogens and halogens. They were ranked by their free energy in ωB97M-V, the main method, less 8 kJ/mol for each bound water, which is our estimate of its gain from outer waters. The lowest was given outer waters, as were any close second and any likely form with one or two more bound waters, which may last only among outer ones. The lowest of those was then taken, by that method and the potential's vibrations, or by DFT's own where those were in doubt. It's used in every method. The model with no outer waters uses the form from which that cluster was begun, which needn't be its own lowest. Except under its clusters, a species is described below as it is with no outer waters.", "outer_waters": "The learned potential searched about 250 arrangements of the outer waters on that form, and B3LYP-D4 relaxed the whole of the likeliest cluster in which the solute keeps its protons and ligands. Its vibrations are from one-sided differences of DFT's forces, less the potential's estimate of their anharmonic error. A solute X has the chemical potential of X(H₂O)₁₂, less that of (H₂O)₁₂ at a twelfth of the liquid's concentration. One minimum so stands for the liquid's many arrangements. Bound waters may come off as it relaxes, which leaves more than 12 outer ones, and those further ones are subtracted at water's own chemical potential. The solute's conformation isn't searched again among the waters, so it may keep an inner hydrogen bond that they would really open. A free ligand, or an ion with only water's ligands, usually has the mean of two or three independent searches. Any CCSD(T) value with outer waters is ωB97M-V's, plus what CCSD(T) changes in the reaction without them, in which each proton is for this counted as H₃O⁺ less H₂O. There is none if a species has another form among the waters.", "free_energies": "All methods share the terms for nuclear motion: a rigid rotor with B3LYP-D4's unscaled harmonic vibrations, from differences of its forces, with Grimme's free-rotor entropy for modes under about 100 cm⁻¹. Small imaginary wavenumbers, which waters' nearly free turns often give, count as real. The terms include the spin's multiplicity and the symmetry number, which for a complex and its clusters is that of its donors on the nearest ideal polyhedron, halved if it's chiral and its ligand isn't. A linear complex has the whole molecule's, if that is larger. Other forms, conformers and orbital degeneracy aren't counted. Solutes are at 1 mol/L, and water is the pure liquid.", "stand_ins": "So it searched again, with a closed-shell element standing in for the centre, for the outer waters of [WO(C₆H₄O₂)(OH)₂(H₂O)], and for the outer waters of [WO(C₆H₄O₂)(C₆H₅O₂)(OH)]. DFT relaxed both results with the real element, and the second was taken if it was clearly lower or a new form.", "energies": "Final energies are single points by PySCF, in the def2-TZVPD basis with density fitting, in SMD's continuum of water at 25 °C, with SMD18's radii for Br and I and at least 2 Å for each metal. Elements past Kr have def2's scalar-relativistic core potentials, and there is no other relativity, no spin–orbit coupling and no counterpoise correction. The second continuum is C-PCM, with 1.2 times the van der Waals radii (1.32 Å for H, and at least 2.4 Å for metals) and no surface tensions. The values in a vacuum are on the same structures. There most ions with two or more negative charges don't bind their last electrons, which only the basis holds in. ", "water": "With outer waters, a water molecule's chemical potential is the step from (H₂O)₁₂ to (H₂O)₁₃, by the means of about 16 searches of each. Without them, it's that of one molecule in the continuum, at 55.34 mol/L.", "properties": "Charges, spins and Wiberg's bond orders are of ωB97M-V's orbitals in SMD, in intrinsic atomic orbitals that are built on the free atoms' Hartree–Fock orbitals. The frontier levels are that calculation's too, where the lowest empty one is often a diffuse state, and the dipole is about the centre of mass.", "tests": "Of 464 species that were searched again with twice the starts, 13 came out over 14 kJ/mol lower with outer waters, which is 2.5 powers of ten in a constant, and 13 as much higher. The largest fall was 25 kJ/mol. Of 925 searches of outer waters on ions that had several, 1 ended over 25 kJ/mol above their middle one, or the lower of two. Such a stray is left out, but wouldn't be noticed in a complex with a ligand, which nearly always has only one. In 189 reactions with no outer waters, ωB97M-V/def2-QZVPPD was 2.9 kJ/mol from the main method on average (4.2% of their free energies' mean size). In 189 reactions with no outer waters, ωB97M-V by Psi4 was 0.9 kJ/mol from the main method on average (1.3% of their free energies' mean size).", "runs": "The runs below include those on rival forms, whose warnings needn't apply to the forms that are used."}, "results": [{"model": "with 12 outer waters", "equation": "[WO(C₆H₄O₂)(OH)₂(H₂O)] + C₆H₆O₂ ⇌ [WO(C₆H₄O₂)(C₆H₅O₂)(OH)] + 2 H₂O", "known_error": "We found too few measured constants of this sort to check it. As a rough guide, this is the check of our binding constants. Against 553 binding constants that were measured, or follow from measured constants, ωB97M-V's values with 12 outer waters were 2.5 powers of ten off on average (50% of their mean size), with a mean error of +1.8.", "scatter": "Independent searches of one solute's outer waters scatter by about 6 kJ/mol, which here is a standard deviation of about 1.5 in the value.", "log₁₀ K of exchange": {"ωB97M-V": -0.1, "PBE0-D3(BJ)": 1.5, "r²SCAN-D4": 0.6}, "agreement": "The 3 methods differ in sign, and span 1.6. They share the structures and the model of the water, whose errors aren't in that spread."}, {"model": "with no outer waters", "equation": "[WO(C₆H₄O₂)(OH)₂(H₂O)] + C₆H₆O₂ ⇌ [WO(C₆H₄O₂)(C₆H₅O₂)(OH)] + 2 H₂O", "known_error": "We found too few measured constants of this sort to check it. As a rough guide, this is the check of our binding constants. Against 553 binding constants that were measured, or follow from measured constants, ωB97M-V's values with no outer waters were 9.3 powers of ten off on average (185% of their mean size), with a mean error of +9.3.", "log₁₀ K of exchange": {"ωB97M-V": 0.3, "PBE0-D3(BJ)": 0.8, "r²SCAN-D4": 0.3, "LC-ωPBE-D3(BJ)": 0.8}, "agreement": "The 4 methods agree in sign, and span 0.5. They share the structures and the model of the water, whose errors aren't in that spread.", "in_another_continuum": {"ωB97M-V in C-PCM": 0.3}}], "free_energy's_parts_kJ_per_mol": {"ωB97M-V energy in a vacuum": -5.4, "ωB97M-V SMD solvation": 14.6, "B3LYP-D4 nuclear motion, with spin and symmetry": -10.6, "total with no outer waters": -1.5, "ωB97M-V change to the model with outer waters": 2.1, "total with 12 outer waters": 0.6}, "species": [{"species": "[WO(C₆H₄O₂)(OH)₂(H₂O)]", "spin": "singlet", "coordination_number": 6, "shape": "distorted octahedral", "opposite_each_other": ["H₂O and O", "OH and phenolic O of C₆H₄O₂", "OH and phenolic O of C₆H₄O₂"], "bonds_to_the_centre": [{"donor": "phenolic O of C₆H₄O₂", "B3LYP-D4_lengths_Å": [1.987, 1.989], "ωB97M-V_bond_orders": [0.67, 0.67]}, {"donor": "O", "B3LYP-D4_lengths_Å": [1.718], "ωB97M-V_bond_orders": [1.78]}, {"donor": "OH", "B3LYP-D4_lengths_Å": [1.898, 1.9], "ωB97M-V_bond_orders": [0.9, 0.9]}, {"donor": "H₂O", "B3LYP-D4_lengths_Å": [2.397], "ωB97M-V_bond_orders": [0.18]}], "ωB97M-V_charges_e": {"W": 2.12, "C₆H₄O₂": -0.96, "OH, on average": -0.34, "O": -0.62, "H₂O": 0.13}, "most_positive_proton": {"on": "O", "ωB97M-V_charge_e": 0.436, "B3LYP-D4_bond_length_Å": 0.972}, "ωB97M-V_levels_eV": {"highest filled": -8.208, "lowest empty": -0.08}, "ωB97M-V_dipole_D": 11.11, "ωB97M-V_SMD_solvation_energy_kJ_per_mol": -125.1, "B3LYP-D4_zero_point_energy_kJ_per_mol": 373.0, "symmetry_number": 1, "searched": {"relaxations by the learned potential": 528, "constitutions ranked by DFT": 63, "forms that DFT began to relax": 10}, "other_forms": [{"form": "[WO(C₆H₄O₂)(OH)₂]", "spin": "singlet", "shape": "square pyramidal", "donors": {"phenolic O of C₆H₄O₂": 2, "OH": 2, "O": 1}, "free_energy_above_it_with_no_outer_waters_kJ_per_mol": {"ωB97M-V": 15.1, "PBE0-D3(BJ)": 10.1, "r²SCAN-D4": 16.9, "LC-ωPBE-D3(BJ)": 12.2}}], "its_clusters_with_outer_waters": [{"hydrogen_bonds_given_to_the_outer_waters": 4, "hydrogen_bonds_taken_from_them": 4, "ωB97M-V_charge_on_them_e": 0.2, "B3LYP-D4_bonds_to_the_centre_Å": {"phenolic O of C₆H₄O₂": [2.01, 2.034], "O": [1.727], "OH": [1.864, 1.876], "H₂O": [2.311]}, "ωB97M-V_chemical_potential_less_that_with_no_outer_waters_kJ_per_mol": -17.3}]}, {"species": "C₆H₆O₂", "spin": "singlet", "the_ligands'_movable_protons_are_on": {"phenolic O": 2}, "most_positive_proton": {"on": "O", "ωB97M-V_charge_e": 0.426, "B3LYP-D4_bond_length_Å": 0.97}, "ωB97M-V_most_negative_donor's_charge_e": -0.57, "ωB97M-V_levels_eV": {"highest filled": -8.312, "lowest empty": 1.026}, "ωB97M-V_dipole_D": 3.54, "ωB97M-V_SMD_solvation_energy_kJ_per_mol": -33.1, "B3LYP-D4_zero_point_energy_kJ_per_mol": 284.4, "symmetry_number": 1, "searched": {"relaxations by the learned potential": 132, "constitutions ranked by DFT": 1, "forms that DFT began to relax": 2}, "its_clusters_with_outer_waters": [{"hydrogen_bonds_given_to_the_outer_waters": 2, "hydrogen_bonds_taken_from_them": 3, "ωB97M-V_charge_on_them_e": 0.05, "ωB97M-V_chemical_potential_less_that_with_no_outer_waters_kJ_per_mol": 5.6}, {"hydrogen_bonds_given_to_the_outer_waters": 2, "hydrogen_bonds_taken_from_them": 3, "ωB97M-V_charge_on_them_e": 0.03, "ωB97M-V_chemical_potential_less_that_with_no_outer_waters_kJ_per_mol": 10.7}, {"hydrogen_bonds_given_to_the_outer_waters": 2, "hydrogen_bonds_taken_from_them": 3, "ωB97M-V_charge_on_them_e": 0.04, "ωB97M-V_chemical_potential_less_that_with_no_outer_waters_kJ_per_mol": 4.7}]}, {"species": "[WO(C₆H₄O₂)(C₆H₅O₂)(OH)]", "spin": "singlet", "coordination_number": 6, "shape": "distorted octahedral", "opposite_each_other": ["O and phenolic OH of C₆H₅O₂", "OH and phenolic O of C₆H₄O₂", "phenolic O of C₆H₄O₂ and phenolic O of C₆H₅O₂"], "bonds_to_the_centre": [{"donor": "phenolic O of C₆H₅O₂", "B3LYP-D4_lengths_Å": [1.923], "ωB97M-V_bond_orders": [0.8]}, {"donor": "phenolic O of C₆H₄O₂", "B3LYP-D4_lengths_Å": [1.971, 1.983], "ωB97M-V_bond_orders": [0.71, 0.69]}, {"donor": "phenolic OH of C₆H₅O₂", "B3LYP-D4_lengths_Å": [2.445], "ωB97M-V_bond_orders": [0.15]}, {"donor": "O", "B3LYP-D4_lengths_Å": [1.715], "ωB97M-V_bond_orders": [1.79]}, {"donor": "OH", "B3LYP-D4_lengths_Å": [1.899], "ωB97M-V_bond_orders": [0.91]}], "ωB97M-V_charges_e": {"W": 2.11, "C₆H₅O₂": -0.26, "C₆H₄O₂": -0.92, "OH": -0.33, "O": -0.61}, "the_ligands'_movable_protons_are_on": {"phenolic O, bound to the centre": 1}, "most_positive_proton": {"on": "O", "ωB97M-V_charge_e": 0.447, "B3LYP-D4_bond_length_Å": 0.972}, "ωB97M-V_levels_eV": {"highest filled": -8.302, "lowest empty": -0.482}, "ωB97M-V_dipole_D": 9.86, "ωB97M-V_SMD_solvation_energy_kJ_per_mol": -82.0, "B3LYP-D4_zero_point_energy_kJ_per_mol": 532.7, "symmetry_number": 0.5, "searched": {"relaxations by the learned potential": 264, "constitutions ranked by DFT": 31, "forms that DFT began to relax": 9}, "other_forms": [{"form": "[WO(C₆H₄O₂)(C₆H₅O₂)(OH)(H₂O)]", "spin": "singlet", "shape": "octahedral", "donors": {"phenolic O of C₆H₄O₂": 2, "phenolic O of C₆H₅O₂": 1, "H₂O": 1, "OH": 1, "O": 1}, "the_ligands'_movable_protons_are_on": {"phenolic O": 1}, "free_energy_above_it_with_no_outer_waters_kJ_per_mol": {"ωB97M-V": 12.8, "PBE0-D3(BJ)": 11.3, "r²SCAN-D4": 9.7, "LC-ωPBE-D3(BJ)": 15.0}}], "B3LYP-D4_harmonic_wavenumbers_cm⁻¹": "12 48 74 98 133 150 179 195 208 227 231 246 257 278 296 306 348 359 361 447 457 467 544 562 568 573 583 593 614 627 659 678 744 751 758 764 769 819 843 881 882 884 889 962 969 971 1005 1012 1031 1039 1106 1107 1148 1148 1162 1209 1234 1279 1283 1291 1298 1379 1382 1486 1492 1502 1520 1639 1643 1648 1657 3184 3190 3194 3199 3204 3206 3208 3212 3742 3765", "B3LYP-D4_atoms_Å": "W 0.000 0.000 0.000; O 0.421 -1.594 -0.989; C -0.450 -2.409 -1.637; C -0.038 -3.380 -2.550; C -1.008 -4.168 -3.180; C -2.367 -3.983 -2.900; C -2.783 -3.013 -1.979; C -1.815 -2.237 -1.354; O -2.052 -1.263 -0.416; H 1.026 -3.501 -2.759; H -0.697 -4.929 -3.899; H -3.116 -4.600 -3.402; H -3.840 -2.858 -1.748; O -1.268 1.410 0.539; C -1.959 2.067 -0.427; C -2.951 3.019 -0.217; C -3.557 3.597 -1.344; C -3.173 3.225 -2.638; C -2.170 2.264 -2.845; C -1.570 1.695 -1.727; O -0.584 0.767 -1.732; H -3.243 3.297 0.798; H -4.341 4.345 -1.204; H -3.659 3.685 -3.501; H -1.862 1.965 -3.849; O -0.219 -0.717 1.744; O 1.569 0.672 0.170; H -2.970 -0.944 -0.392; H -1.090 -0.986 2.082", "forms_compared_with_outer_waters": {"about": "Each is from its own search, and as DFT left it. Their free energies are by ωB97M-V and the learned potential's vibrations, and are unsure by about 10 kJ/mol. ", "forms": [{"form": "[WO(C₆H₄O₂)(C₆H₅O₂)(OH)]", "spin": "singlet", "shape": "octahedral", "donors": {"phenolic O of C₆H₅O₂": 1, "phenolic OH of C₆H₅O₂": 1, "phenolic O of C₆H₄O₂": 2, "OH": 1, "O": 1}, "the_ligands'_movable_protons_are_on": {"phenolic O, bound to the centre": 1}, "free_energy_kJ_per_mol": 0}, {"form": "[WO(C₆H₄O₂)(C₆H₅O₂)(OH)(H₂O)]", "spin": "singlet", "shape": "octahedral", "donors": {"phenolic O of C₆H₄O₂": 2, "phenolic O of C₆H₅O₂": 1, "H₂O": 1, "OH": 1, "O": 1}, "the_ligands'_movable_protons_are_on": {"phenolic O": 1}, "free_energy_kJ_per_mol": 2}]}, "its_clusters_with_outer_waters": [{"hydrogen_bonds_given_to_the_outer_waters": 2, "hydrogen_bonds_taken_from_them": 2, "ωB97M-V_charge_on_them_e": 0.2, "B3LYP-D4_bonds_to_the_centre_Å": {"phenolic O of C₆H₅O₂": [1.933], "phenolic O of C₆H₄O₂": [1.99, 2.024], "phenolic OH of C₆H₅O₂": [2.329], "O": [1.722], "OH": [1.854]}, "ωB97M-V_chemical_potential_less_that_with_no_outer_waters_kJ_per_mol": -26.4}], "the_first_cluster's_B3LYP-D4_atoms_Å": "W 0.000 0.000 0.000; O 0.356 -1.177 -1.492; C -0.519 -2.077 -2.010; C -0.251 -2.827 -3.153; C -1.225 -3.721 -3.615; C -2.443 -3.854 -2.938; C -2.714 -3.099 -1.787; C -1.744 -2.208 -1.333; O -1.847 -1.397 -0.249; H 0.706 -2.706 -3.666; H -1.029 -4.316 -4.510; H -3.197 -4.553 -3.306; H -3.660 -3.196 -1.254; O -1.216 1.024 1.197; C -2.149 1.840 0.640; C -3.104 2.569 1.341; C -4.007 3.356 0.609; C -3.943 3.408 -0.789; C -2.976 2.671 -1.493; C -2.086 1.886 -0.764; O -1.106 1.112 -1.280; H -3.143 2.520 2.431; H -4.767 3.934 1.141; H -4.651 4.028 -1.343; H -2.919 2.700 -2.582; O 0.386 -1.103 1.440; O 1.456 0.916 -0.072; H -2.798 -1.316 0.188; H -0.243 -1.705 1.975; O 0.272 0.435 4.675; H 1.119 0.585 4.184; H 0.325 1.007 5.455; O -4.904 -3.700 1.186; H -3.988 -4.077 1.245; H -5.299 -4.117 0.406; O -2.803 -0.419 3.130; H -3.407 -0.616 2.378; H -2.138 0.166 2.720; O 0.530 -2.249 4.979; H 0.455 -2.571 5.889; H 0.402 -1.264 5.016; O -5.419 0.354 -0.958; H -5.113 1.268 -0.834; H -5.019 0.071 -1.820; O -2.316 -4.570 1.420; H -1.873 -3.870 1.960; H -1.903 -4.509 0.545; O -4.346 -0.548 -3.311; H -3.436 -0.208 -3.505; H -4.221 -1.502 -3.194; O -4.093 -1.154 0.812; H -4.505 -2.055 0.896; H -4.650 -0.609 0.190; O 2.618 0.550 3.252; H 3.348 0.988 3.714; H 2.815 -0.417 3.317; O -1.177 -2.549 2.879; H -0.639 -2.619 3.704; H -1.850 -1.839 3.065; O -1.815 0.378 -3.854; H -1.466 0.603 -2.962; H -1.297 -0.391 -4.136; O 2.873 -2.186 3.503; H 2.093 -2.318 4.093; H 3.636 -2.474 4.027"}], "run_times": ["a search by a learned potential (OrbMol-v2, with a cheap continuum), with single points by B3LYP-D4 in C-PCM water in PySCF, 3 runs (3 to 27 atoms): 18 to 630 s each on 8 vCPUs (AMD EPYC).", "relaxation of the likeliest forms by B3LYP-D4 in C-PCM water, in PySCF, 2 runs (24 atoms): 157 to 803 s each on 8 vCPUs (AMD EPYC).", "a search by a learned potential (OrbMol-v2, with a cheap continuum), with single points and forces by B3LYP-D4 in C-PCM water in PySCF, 2 runs (24 to 27 atoms): 787 to 1,327 s each on 8 vCPUs (AMD EPYC).", "relaxation of the likeliest forms by B3LYP-D4 in C-PCM water, in PySCF, 2 runs (3 to 14 atoms): 17 to 51 s each on 4 vCPUs (AMD EPYC).", "vibrations by B3LYP-D4 in C-PCM water, in PySCF, 2 runs (3 to 14 atoms): 5 to 352 s each on 4 vCPUs (AMD EPYC).", "def2-TZVPD single points in PySCF, in four functionals in SMD water, and in ωB97M-V also in C-PCM and a vacuum, 5 runs (3 to 21 atoms): 11 to 1,824 s each on 4 vCPUs (AMD EPYC).", "def2-TZVPD single points in PySCF, in four functionals in SMD water, and in ωB97M-V also in C-PCM and a vacuum, 4 runs (24 to 29 atoms): 645 to 1,711 s each on 8 vCPUs (AMD EPYC, Intel Xeon).", "vibrations by B3LYP-D4 in C-PCM water, in PySCF, 3 runs (18 to 29 atoms): 281 to 2,072 s each on 16 vCPUs (AMD EPYC).", "a search for forms with more bound waters by a learned potential (OrbMol-v2, with a cheap continuum), with single points by B3LYP-D4 in C-PCM water in PySCF, 2 runs (24 to 35 atoms): 101 to 220 s each on 8 vCPUs (AMD EPYC, Intel Xeon).", "a search of outer waters by a learned potential (OrbMol-v2, with a cheap continuum), 6 runs (50 to 68 atoms): 992 to 1,875 s each on 32 vCPUs (AMD EPYC, Intel Xeon).", "relaxation with outer waters by B3LYP-D4 in C-PCM water, in PySCF, 5 runs (50 to 57 atoms): 470 to 1,508 s each on 16 vCPUs (AMD EPYC, Intel Xeon).", "a search of outer waters by a learned potential (OrbMol-v2, with a cheap continuum), with a closed-shell stand-in for the centre, 3 runs (57 to 68 atoms): 1,336 to 2,083 s each on 32 vCPUs (AMD EPYC, Intel Xeon).", "vibrations with outer waters by B3LYP-D4 in C-PCM water, in PySCF, 13 runs (50 to 65 atoms): 1,084 to 5,247 s each on 32 vCPUs (AMD EPYC, Intel Xeon).", "def2-TZVPD single points in PySCF, in three functionals in SMD water (57 atoms): 1,314 s on 32 vCPUs (AMD EPYC).", "def2-TZVPD single points in PySCF, in three functionals in SMD water, 3 runs (50 atoms): 753 to 996 s each on 16 vCPUs (AMD EPYC, Intel Xeon).", "a search by a learned potential (OrbMol-v2, with a cheap continuum), with single points and forces by B3LYP-D4 in C-PCM water in PySCF (38 atoms): 1,697 s on 16 vCPUs (AMD EPYC).", "relaxation of the likeliest forms by B3LYP-D4 in C-PCM water, in PySCF (35 atoms): 1,580 s on 16 vCPUs (Intel Xeon).", "def2-TZVPD single points in PySCF, in four functionals in SMD water, and in ωB97M-V also in C-PCM and a vacuum, 3 runs (32 to 35 atoms): 872 to 996 s each on 16 vCPUs (AMD EPYC).", "vibrations by B3LYP-D4 in C-PCM water, in PySCF (32 atoms): 1,766 s on 32 vCPUs (Intel Xeon).", "relaxation with outer waters by B3LYP-D4 in C-PCM water, in PySCF, 4 runs (65 to 68 atoms): 1,734 to 2,605 s each on 32 vCPUs (AMD EPYC, Intel Xeon).", "def2-TZVPD single points in PySCF, in three functionals in SMD water, 2 runs (65 to 68 atoms): 1,836 to 2,753 s each on 60 vCPUs (AMD EPYC, Intel Xeon)."]}